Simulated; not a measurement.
{"formula": "C12H9Br2NO2S", "space_group": "P-1", "property": "Bader charges", "method": {"name": "r²SCAN+rVV10, with Bader's analysis of the density", "program": "our DFT code", "known_error": "In our tests on over 100 crystals, our DFT code's and VASP's mean charges of an element differed by 0.01 e in the median, and by about 0.3 e at most, in perchlorates, where our DFT code's match a calculation with all the electrons."}, "notes": ["Sites are numbered by element in the order of the structure's list, and are given only where an element's atoms differ by 0.05 e or more.", "A Bader charge is not an oxidation state: in a salt it's usually smaller, and in an alloy it also counts how the atoms share the space.", "Our own script averages the atoms' charges, and gives any maximum of the density on a bond between two like atoms of a non-metal or metalloid to those atoms.", "The remaining notes are on the crystal's structure and ground state.", "In a crystal of molecules, the gap in r²SCAN+rVV10 was typically 35 to 45% narrower than by G₀W₀ in our tests."], "structure": {"cell": {"a": 7.776, "b": 8.35, "c": 10.303, "alpha": 78.63, "beta": 84.92, "gamma": 72.6}, "sites": [["C", "2i", 0.0389, 0.3763, 0.1688], ["C", "2i", 0.0826, 0.7714, 0.0122], ["C", "2i", 0.0998, 0.1798, 0.0132], ["C", "2i", 0.1432, 0.5766, 0.8576], ["C", "2i", 0.1584, 0.2556, 0.1028], ["C", "2i", 0.2034, 0.6494, 0.9483], ["C", "2i", 0.189, 0.9211, 0.6061], ["C", "2i", 0.2135, 0.0785, 0.5522], ["C", "2i", 0.249, 0.7923, 0.5314], ["C", "2i", 0.2966, 0.1105, 0.4297], ["C", "2i", 0.3283, 0.8225, 0.4064], ["C", "2i", 0.3542, 0.9819, 0.353], ["H", "2i", 0.0899, 0.4349, 0.2359], ["H", "2i", 0.1306, 0.8252, 0.0842], ["H", "2i", 0.1253, 0.898, 0.7028], ["H", "2i", 0.1963, 0.0878, 0.962], ["H", "2i", 0.2385, 0.4805, 0.8094], ["H", "2i", 0.232, 0.6674, 0.5697], ["H", "2i", 0.3203, 0.2328, 0.3941], ["H", "2i", 0.3448, 0.6102, 0.9704], ["H", "2i", 0.5313, 0.0864, 0.825], ["O", "2i", 0.4228, 0.3206, 0.1985], ["O", "2i", 0.4896, 0.1699, 0.0075], ["N", "2i", 0.439, 0.0103, 0.2279], ["S", "2i", 0.3905, 0.1995, 0.1294], ["Br", "2i", 0.1304, 0.2596, 0.6493], ["Br", "2i", 0.3985, 0.6414, 0.3093]], "relaxed_in": "r²SCAN+rVV10", "starting_structure": "a measured one from the Crystallography Open Database"}, "values": {"mean_charges_e": {"C": 0.0, "H": 0.13, "O": -1.39, "N": -1.42, "S": 3.15, "Br": -0.07}, "charges_of_unlike_sites_e": {"C1": -0.02, "C2": -0.02, "C3": -0.03, "C4": -0.02, "C5": -0.22, "C6": -0.02, "C7": 0.04, "C8": -0.1, "C9": 0.03, "C10": 0.03, "C11": -0.09, "C12": 0.42, "H1": 0.08, "H2": 0.07, "H3": 0.08, "H4": 0.09, "H5": 0.07, "H6": 0.09, "H7": 0.12, "H8": 0.09, "H9": 0.49}, "mean_basin_volumes_Å3": {"C": 10.6, "H": 6.1, "O": 17.3, "N": 13.9, "S": 5.6, "Br": 36.8}}, "ground_state": {"method": "r²SCAN+rVV10", "program": "our DFT code", "energy_above_hull_meV_per_atom": 306, "magnetic_order": "none"}, "notes_on_the_results": {"notes": ["The remaining notes are on the crystal's structure and ground state.", "Its volume ends 7% smaller than in the measured structure from which it began. The calculation leaves out thermal and zero-point expansion."]}, "run_times": {"this_property": ["Our DFT code, r²SCAN+rVV10 single point with Bader charges (54 atoms, 75 k-points): 64 s on 16 vCPUs (Intel Xeon)."]}}